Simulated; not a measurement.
{"formula": "Sc6Fe2Pt", "space_group": "Immm", "property": "altermagnetism and spin splitting", "method": {"name": "r²SCAN", "program": "dft", "known_error": "Its classing of a given order agreed with a second analysis for all 137 antiferromagnets in our tests, so it is as sure as the calculated order and structure."}, "notes": ["The values leave out spin–orbit coupling.", "The remaining notes are on the crystal's structure and ground state.", "r²SCAN puts the magnetic metals Cr, Fe and Co too low in energy beside many of their compounds, so one that has been made can seem unstable, most of all where that element is among its competing phases.", "r²SCAN can give a metal moments that are too large, or that the real one lacks, and can choose the wrong order."], "structure": {"cell": {"a": 8.638, "b": 9.012, "c": 9.015}, "sites": [["Sc", "8l", 0, 0.2053, 0.1786], ["Sc", "8m", 0.3066, 0, 0.2534], ["Sc", "8n", 0.3192, 0.2651, 0], ["Fe", "4e", 0.1323, 0, 0], ["Fe", "4i", 0, 0, 0.3824], ["Pt", "2b", 0, 0.5, 0.5], ["Pt", "2d", 0.5, 0, 0.5]], "relaxed_in": "r²SCAN", "starting_structure": "a calculated one from the Alexandria database"}, "values": {"is_altermagnet": false, "largest_spin_moment_within_a_sphere_μB": 2.1}, "ground_state": {"method": "r²SCAN", "program": "dft", "energy_above_hull_meV_per_atom": 86, "magnetic_order": "antiferromagnetic"}, "notes_on_the_results": {"notes": ["In the calculated order, spins are parallel out to 3.63 Å, and opposed in all of the Fe1–Fe2 pairs at 5.61 Å and in none at 5.68 Å. An element's sites are numbered as they come in the structure. The real crystal's pattern can be another.", "It isn't an altermagnet, since a translation takes one spin's atoms to the other's, which makes the two spins' bands the same at every k-point. None of the orders that were searched is one."]}}